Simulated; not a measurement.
{"formula": "Pa2SeCl8", "space_group": "C2/m", "property": "electric field gradients and quadrupole couplings", "method": {"name": "r²SCAN+rVV10", "program": "dft", "known_error": "In our tests on 74 crystals, 83 quadrupole couplings of various elements lay typically 10% from the measured ones, and within 25% four times in five, though small ones can be far off."}, "notes": ["The gradients are for atoms at rest. Vzz is the tensor's principal value of largest size. A coupling is the size of eQVzz/h, for the isotope's tabulated quadrupole moment Q (Stone, IAEA, INDC(NDS)-0833, 2021). A site's number counts its element's sites in the structure's order. The gradients are calculated with harder PAW data than usual, which can change the gradients at elements other than Pa by about a tenth.", "Spin–orbit coupling is left out, which can move the gradients at and beside Pa. In our tests it moved some heavy elements' by next to nothing, and Bi's in Bi₂Se₃ by over half.", "The remaining notes are on the crystal's structure and ground state.", "Few compounds of Pa have been made, so a missing competing phase is likelier than usual.", "Where empty 5f levels set the gap, that in r²SCAN+rVV10 can be far narrower than a hybrid functional's, and we haven't tested it against measurement.", "With spin–orbit coupling a gap in r²SCAN+rVV10 is usually too narrow, so it needn't be nearer the real one than the gap without."], "caution": "The crystal's structure or ground state is in some doubt; see the notes after the results.", "values": {"sites": {"Pa": {"Vzz_1e21_V_per_m2": -25.7, "asymmetry": 0.58, "Vzz_axis": "along b (towards a neighbouring Cl)"}, "Se": {"Vzz_1e21_V_per_m2": 4.25, "asymmetry": 0.13}, "Cl1": {"Vzz_1e21_V_per_m2": -6.84, "asymmetry": 0.52, "isotope": "35Cl", "quadrupole_coupling_size_MHz": 13.5, "highest_NQR_line_MHz": 7.05}, "Cl2": {"Vzz_1e21_V_per_m2": -2.75, "asymmetry": 0.75, "isotope": "35Cl", "quadrupole_coupling_size_MHz": 5.44, "highest_NQR_line_MHz": 2.96}, "Cl3": {"Vzz_1e21_V_per_m2": 2.86, "asymmetry": 0.27, "isotope": "35Cl", "quadrupole_coupling_size_MHz": 5.66, "highest_NQR_line_MHz": 2.86}}}, "structure": {"cell": {"a": 7.519, "b": 11.302, "c": 8.804, "beta": 96.13}, "sites": [["Pa", "4i", 0.1298, 0, 0.7264], ["Se", "2a", 0, 0, 0], ["Cl", "4i", 0.204, 0, 0.4298], ["Cl", "4i", 0.4557, 0, 0.8088], ["Cl", "8j", 0.1242, 0.2202, 0.7089]], "relaxed_in": "r²SCAN+rVV10", "starting_structure": "a calculated one from the Alexandria database"}, "ground_state": {"method": "r²SCAN+rVV10", "program": "dft", "energy_above_hull_meV_per_atom": 88, "magnetic_order": "none"}, "notes_on_the_results": {"notes": ["The remaining notes are on the crystal's structure and ground state.", "The crystal's relaxation moved far from the starting structure."]}, "run_times": {"this_property": ["r²SCAN+rVV10 single point with electric field gradients (11 atoms, 120 k-points, 800 eV cutoff): 1.7 min on 16 vCPUs (Intel Xeon)."]}}